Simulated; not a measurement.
{"formula": "MgAg2Au3", "space_group": "Cmmm", "property": "electric field gradients and quadrupole couplings", "method": {"name": "r²SCAN", "program": "dft", "known_error": "These runs use's own PAW data, which differ from the ground state's."}, "notes": ["The gradients are for atoms at rest. Vzz is the tensor's principal value of largest size. A coupling is the size of eQVzz/h, for the isotope's tabulated quadrupole moment Q (Stone, IAEA, INDC(NDS)-0833, 2021). A site's number counts its element's sites in the structure's order.", "Spin–orbit coupling is left out, which can move the gradients at and beside Au. In our tests it moved some heavy elements' by next to nothing, and Bi's in Bi₂Se₃ by over half."], "caution": "Some of these results are doubtful; see the notes after them.", "values": {"sites": {"Mg": {"Vzz_1e21_V_per_m2": -0.33, "asymmetry": 0.84, "isotope": "25Mg", "quadrupole_coupling_size_MHz": 1.61, "highest_NQR_line_MHz": 0.437}, "Ag1": {"Vzz_1e21_V_per_m2": -4.01, "asymmetry": 0.55}, "Ag2": {"Vzz_1e21_V_per_m2": 2.59, "asymmetry": 0.03}, "Ag3": {"Vzz_1e21_V_per_m2": 1.77, "asymmetry": 0.89}, "Au1": {"Vzz_1e21_V_per_m2": -4.98, "asymmetry": 0.32, "Vzz_axis": "along a", "isotope": "197Au", "quadrupole_coupling_size_MHz": 65.9, "highest_NQR_line_MHz": 33.5}, "Au2": {"Vzz_1e21_V_per_m2": 8.45, "asymmetry": 0.61, "Vzz_axis": "at 50° to its shortest bond (to Mg)", "isotope": "197Au", "quadrupole_coupling_size_MHz": 112, "highest_NQR_line_MHz": 59.3}}}, "structure": {"cell": {"a": 4.165, "b": 12.551, "c": 7.963}, "sites": [["Mg", "4i", 0, 0.3407, 0], ["Ag", "2a", 0, 0, 0], ["Ag", "2d", 0, 0, 0.5], ["Ag", "4j", 0, 0.3316, 0.5], ["Au", "4l", 0, 0.5, 0.2513], ["Au", "8n", 0, 0.1692, 0.2388]], "relaxed_in": "r²SCAN", "starting_structure": "a calculated one from the Alexandria database"}, "ground_state": {"method": "r²SCAN", "program": "dft", "energy_above_hull_meV_per_atom": 18, "magnetic_order": "none"}, "notes_on_the_results": {"notes": ["At Au2, a coarser mesh of k-points changes the gradient by 8%.", "By Löwdin's projections in the DFT code, Au1's d orbitals hold 9.80 electrons, and dxy + dx²−y² − (dxz + dyz)/2 − dz² is +0.01, with z along the axis of Vzz; Au2's d orbitals hold 9.80 electrons, and dxy + dx²−y² − (dxz + dyz)/2 − dz² is −0.01, with z along the axis of Vzz. These counts move charge from anions to cations, so they compare only between sites with like neighbours, and to about 0.03 electron. A positive imbalance makes Vzz more positive, but uneven p orbitals, which aren't counted, often outweigh it.", "The gradient at Au1 and Au2 is less sure than the known error says. Those of linear gold(I) were 11 to 38% too small, and those of square-planar gold(III) up to 1.9 mm/s off, most of all where the measured one is near zero.", "At Mg, Ag1, Ag2 and Ag3, a coarser mesh of k-points may change the gradient by up to a quarter, or by 0.04 × 10²¹ V/m² where it is small.", "Where the asymmetry is near 1, Vzz's sign and axis say little."]}, "run_times": {"this_property": ["r²SCAN single point with electric field gradients (12 atoms, 900 k-points): 79 s on 4 vCPUs (Intel Xeon).", "r²SCAN single point with electric field gradients on a coarser k-mesh as a check (12 atoms, 432 k-points): 73 s on 4 vCPUs (Intel Xeon).", "r²SCAN single point (12 atoms, 432 k-points): 21 s on 16 vCPUs (Intel Xeon).", "Together these used 16 vCPU-minutes."]}}